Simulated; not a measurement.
{"formula": "Ba2Al3Si2", "space_group": "C2/m", "property": "optical response and colour of a metal", "method": {"name": "r²SCAN", "program": "dft", "known_error": "In our tests on 21 metals, its reflectance near 633 nm missed the measured one by 4 percentage points in the median, but by 19 to 28 in copper, TiN and AuAl₂, and in an earlier test by 38 in VN."}, "notes": ["The spectrum is that of independent particles, without local fields or spin–orbit coupling. The free electrons' damping isn't calculated, but taken as 0.1 eV. The transitions between bands are smeared by 0.1 eV, and their lifetimes, which would smooth peaks and dips, are left out.", "A reflectance is a flat surface's at normal incidence, and the colour is that of its mirror reflection in daylight. They and ε are means over polarisations. The film is free-standing and has that mean ε, and the sunlight is AM1.5G. The sphere is far smaller than the wavelength, and a value for a range is a mean over photon energy.", "The lowest plasmon is taken as the first energy at which ε₁ rises through zero with an ε₂ under 2, or under 5 if that zero is sharp. The strongest peak of energy loss can lie far higher. Over 8 eV ε₁ often grazes zero, so the plasmon can be many eV wide, and another zero could have counted. Its energy hasn't been tested against measurement."], "structure": {"cell": {"a": 13.026, "b": 4.075, "c": 7.119, "beta": 98.63}, "sites": [["Ba", "4i", 0.3278, 0, 0.2619], ["Al", "2a", 0, 0, 0], ["Al", "4i", 0.055, 0, 0.3626], ["Si", "4i", 0.3835, 0, 0.7948]], "relaxed_in": "r²SCAN", "starting_structure": "a calculated one from the Alexandria database"}, "values": {"unscreened_plasma_energy_of_free_electrons_eV": 2.98, "least_unscreened_plasma_energy_over_polarisations_eV": 2.38, "polarisation_of_plasmon_and_onset": "in the direction in which the crystal conducts best", "lowest_plasmon_eV": 11.38, "interband_onset_eV": null, "reflectance_percent": {"450 nm": 49, "550 nm": 45, "633 nm": 46, "650 nm": 45}, "permittivity_at_633_nm": {"ε1": 9.3, "ε2": 17}, "interband_ε2": {"0.5 eV": 16, "0.75 eV": 16, "1 eV": 12, "1.25 eV": 14, "1.5 eV": 15, "2 eV": 17, "3 eV": 17, "5 eV": 6.3}, "colour_CIELAB": {"L*": 73, "a*": 3, "b*": -4, "C*": 5}, "sunlight_absorbed_by_an_opaque_piece_percent": 54, "daylight_through_a_10_nm_film_percent": 26, "width_of_hyperbolic_range_eV": 0.0, "absorption_of_a_small_sphere_in_water_um2_per_um3": {"400 to 700 nm": 11, "700 to 1350 nm": 5.1}, "mean_interband_ε2_from_800_to_2500_nm": 14}, "ground_state": {"method": "r²SCAN", "program": "dft", "energy_above_hull_meV_per_atom": 107, "magnetic_order": "none"}, "notes_on_the_results": {"notes": ["The free electrons' plasma energy is 2.98 eV (3.9 along b, 2.4 at 22° from c and 2.4 at 14° from a). The plasmon is given for light polarised in the direction in which the crystal conducts best. That polarisation's ε₁ first rises through zero at 0.90 eV, but with an ε₂ of 15 that is too damped to count as a plasmon. The lowest zero that is sharp, or has little loss, is the plasmon at 11.38 eV.", "Up to 8 eV, the mean ε₂ of the transitions between bands has a local peak of 18 at 2.6 eV. For light polarised in the direction in which the crystal conducts best, the ε₂ of the transitions between bands is already over 1 at 0.3 eV, the lowest energy that is looked at, so no onset is given. A clear window, in which it stays under 1 just above the plasmon, is looked for only where the plasmon lies under 5 eV.", "At 633 nm, by axis, ε is 3.5 + 15i at 20° from c, 11 + 10i at 12° from a and 13 + 26i along b. Depending on the polarisation, the reflectance runs from 38 to 53%, a contrast of 15 points.", "The absorption of a small sphere of it in water has no strong, clear peak between 0.5 and 5 eV, but rises to 82 μm² per μm³ by 5 eV. The sphere's plasmon needs ε₁ near −3.5 and a small ε₂.", "From 2.61 eV to 4.03 eV, ε₁ is negative for one polarisation and positive for another, and that is the widest of several such stretches. But to count as hyperbolic it has to be larger in size than ε₂ in both, and no such range is 0.05 eV wide. Within that stretch it comes nearest at 3.09 eV, where ε is −6.8 + 17i along b and 6.8 + 17i at 20° from a."]}, "run_times": {"this_property": ["r²SCAN single point with independent-particle optics (7 atoms, 384 k-points, 82 bands, k·p interpolation between the k-points): 2.4 min on 4 vCPUs (Intel Xeon)."]}}